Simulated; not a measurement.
{"material": "Re(0001) on ZrO₂(210) (polar orthorhombic hafnia structure)", "family": "metal films on oxides and halides", "design": {"metal": "Re(0001)", "substrate": "o-ZrO2(210)"}, "interface": "Re(0001) on ZrO₂(210) (polar orthorhombic hafnia structure)", "metal_structure": "hcp", "model": "A clean film on a clean face, at 0 K. It is strained to a common cell with at least six of its atoms to a layer, and never to a smaller one or a multiple of that, even where the two lattices match, so it usually meets the face at many different sites. The work of adhesion is the work to part them, or twice the metal's surface energy if that is less. The contact angle follows from it by the Young–Dupré equation.", "method": "r²SCAN+rVV10 with PAW at 450 eV, in the DFT code. The learned potential PET-MAD searched for the face's reconstruction and the film's placing, and DFT relaxed the lowest that it found, with the ceramic's lower half held and the film's outer layers rigid. There is no dipole correction. Each material's crystal and surface energy, and an insulator's band edges, were calculated once beforehand, and aren't among this design's timed runs.", "check_against_measurements": {"summary": "The work of adhesion was compared with published wetting, mostly read at second hand (Harding 1970, Ogino 1973, Li 1992, Gladkikh 2015, and others). Nearly all is of liquid drops, whose works were divided by 0.78, the median ratio of the liquids' measured tensions to the calculated surface energies. On 46 pairs, changes were 0.73 J/m² off, against 0.84 for predicting none, but changes of substrate alone were no better than predicting none, and Fe, Co and Ni on silica came out about 1 J/m² too low. So the least change is supported only for a change of metal. A single contact angle, fitted to all pairs, does better, at 0.60. Pairs that reacted in the laboratory were left out, though some are allowed here, such as Ti on MgO. The angle was not scored, and the height and the barrier are unchecked. Three pairs that were found later, on Y₂O₃ and BaTiO₃, were missed by 0.4 to 0.6 J/m², and leave those figures nearly as they are. Only 16 of the listed crystals were compared, so the rest are unchecked, as are films of Sb, Bi and compounds.", "properties": {"work of adhesion": {"bar": "missed, with an error in a change of 0.73 J/m² where at most 0.45 was allowed, and 73% of signs right where 80% were needed", "least_change_taken_as_resolved": "0.8 J/m²"}}, "failed": {"a work of adhesion's change between two substrates": "an error in a change of 0.68 J/m², against a bar of 0.45 and 0.60 for predicting no change"}}, "known_limit": "The work to part is the strained film's, while the metal's surface energy is the unstrained one. The contact angle, the cap on the work of adhesion and any interface energy therefore mix the two, and may be biased where the strain changes the film's area by over 5%, as it does in this cell. The size of that bias wasn't calculated.", "work_of_adhesion_J_per_m2": 1.81, "work_to_part_J_per_m2": 1.81, "work_to_part_before_sides_relax_J_per_m2": 2.38, "work_to_part_by_PET_MAD_J_per_m2": 1.65, "given_back_as_sides_relax_J_per_m2": {"film": 0.12, "ceramic": 0.45}, "contact_angle_degrees": 116, "metal_surface_energy_J_per_m2": 3.21, "ceramic_surface_energy_mean_of_both_faces_J_per_m2": 1.75, "first_layer_above_highest_ceramic_atom_angstrom": 2.01, "first_layer_to_nearest_ceramic_atom": {"Re–O": {"least_angstrom": 2.0, "mean_angstrom": 2.69, "film_atoms": 8, "film_atoms_near_the_least": 3, "near_means_within_angstrom": 0.35}, "Re–Zr": {"least_angstrom": 2.8, "mean_angstrom": 3.12, "film_atoms": 8, "film_atoms_near_the_least": 6, "near_means_within_angstrom": 0.35}}, "in_the_top_angstrom_of_a_cell_of_the_bare_face": "4 O and 2 Zr", "area_angstrom2": 58.0, "film_principal_strains": [0.0665, 0.0366], "angle_as_laid_between_film_shortest_in_plane_bond_and_face_shortest_repeat_degrees": 29.3, "k_mesh": [5, 2, 1], "electron_barrier_with_HSE06_edges_eV": 2.04, "ceramic_HSE06_gap_on_its_mesh_eV": 5.52, "barrier_range_over_the_middle_atoms_eV": 1.04, "barrier_definition": "The bulk's HSE06 conduction edge, lined up on the electrostatic potential at the slab's middle atoms, less the slab's r²SCAN+rVV10 Fermi level. The range is the span of those atoms' line-ups. That span is between single sites of a thin, relaxed slab, and isn't the mean's error. In 173 test designs the innermost atoms alone moved the mean by at most about 0.25 eV.", "bulk_HSE06_and_r2SCAN_edges_seconds_on_16_CPUs": 137, "crystals": ["ZrO₂ is indexed in Pca21, with a = 5.271 Å, b = 5.061 Å, c = 5.084 Å, as DFT relaxed it. It started from the Materials Project's entry mp-556605, which PET-MAD relaxed first."], "structure_relaxed_by_PET_MAD": {"cell_angstrom": [[0.0, 5.084, 0.0], [-11.413, 0.0, 0.0], [0.0, 0.0, 28.173]], "elements": ["O", "Zr", "Zr", "O", "O", "O", "O", "O", "O", "Zr", "Zr", "O", "O", "Zr", "Zr", "O", "O", "O", "O", "O", "O", "Zr", "Zr", "O", "O", "Zr", "Zr", "O", "O", "O", "O", "O", "O", "Zr", "Zr", "O", "O", "Zr", "Zr", "O", "O", "O", "O", "O", "O", "Zr", "Zr", "O", "Re", "Re", "Re", "Re", "Re", "Re", "Re", "Re", "Re", "Re", "Re", "Re", "Re", "Re", "Re", "Re", "Re", "Re", "Re", "Re", "Re", "Re", "Re", "Re", "Re", "Re", "Re", "Re", "Re", "Re", "Re", "Re"], "positions_angstrom": [[-1.14, 0.905, 5.537], [-11.19, 2.089, 6.309], [-5.427, 0.148, 6.143], [-6.975, 1.186, 5.5], [-3.834, 1.357, 6.306], [-3.708, 3.948, 6.546], [-9.582, 0.937, 6.485], [-9.53, 3.463, 6.622], [-6.193, 3.498, 6.89], [-7.883, 2.297, 6.917], [-2.206, 0.11, 7.046], [-0.918, 3.475, 7.254], [-5.745, 0.954, 7.963], [-4.341, 2.63, 7.973], [-9.827, 4.919, 8.22], [-0.275, 0.998, 8.043], [-8.247, 1.211, 8.626], [-8.144, 3.771, 8.846], [-2.832, 1.285, 8.72], [-2.765, 3.809, 9.026], [-10.61, 3.28, 9.332], [-1.084, 2.549, 9.271], [-6.64, 0.007, 9.559], [-5.507, 3.253, 9.575], [-10.075, 0.719, 10.306], [-8.883, 2.479, 10.359], [-3.01, 0.074, 10.579], [-4.904, 0.827, 10.494], [-1.317, 1.265, 10.885], [-1.276, 3.838, 11.229], [-7.372, 1.2, 11.085], [-7.174, 3.73, 11.423], [-3.892, 3.743, 11.87], [-5.496, 2.436, 11.641], [-11.086, -0.012, 11.896], [-9.948, 3.278, 11.909], [-3.343, 1.228, 12.516], [-1.868, 2.618, 12.776], [-7.519, 4.938, 13.011], [-9.367, 0.709, 12.955], [-5.98, 1.149, 13.242], [-5.818, 3.704, 13.912], [-0.491, 1.264, 13.342], [-0.184, 3.8, 13.922], [-8.388, 3.476, 14.146], [-10.107, 2.428, 13.868], [-4.3, 4.998, 13.8], [-2.786, 3.676, 14.196], [-1.234, 6.254, 16.202], [0.01, 8.872, 16.117], [-4.162, 6.305, 16.305], [-2.796, 8.761, 16.2], [-6.945, 6.281, 16.225], [-5.692, 8.781, 16.111], [-9.835, 6.134, 16.326], [-8.474, 8.778, 16.16], [-2.725, 7.138, 18.286], [-1.342, 9.652, 18.221], [-5.636, 7.165, 18.298], [-4.21, 9.644, 18.226], [-8.445, 7.163, 18.269], [-7.043, 9.649, 18.204], [0.084, 7.154, 18.243], [-9.918, 9.614, 18.285], [-1.339, 6.276, 20.448], [0.088, 8.818, 20.448], [-4.192, 6.276, 20.448], [-2.765, 8.818, 20.448], [-7.045, 6.276, 20.448], [-5.618, 8.818, 20.448], [-9.898, 6.276, 20.448], [-8.472, 8.818, 20.448], [-2.765, 7.123, 22.673], [-1.339, 9.665, 22.673], [-5.618, 7.123, 22.673], [-4.192, 9.665, 22.673], [-8.472, 7.123, 22.673], [-7.045, 9.665, 22.673], [0.088, 7.123, 22.673], [-9.898, 9.665, 22.673]]}, "structure_relaxed_by_DFT": {"cell_angstrom": [[0.0, 5.084, 0.0], [-11.413, 0.0, 0.0], [0.0, 0.0, 28.173]], "elements": ["O", "Zr", "Zr", "O", "O", "O", "O", "O", "O", "Zr", "Zr", "O", "O", "Zr", "Zr", "O", "O", "O", "O", "O", "O", "Zr", "Zr", "O", "O", "Zr", "Zr", "O", "O", "O", "O", "O", "O", "Zr", "Zr", "O", "O", "Zr", "Zr", "O", "O", "O", "O", "O", "O", "Zr", "Zr", "O", "Re", "Re", "Re", "Re", "Re", "Re", "Re", "Re", "Re", "Re", "Re", "Re", "Re", "Re", "Re", "Re", "Re", "Re", "Re", "Re", "Re", "Re", "Re", "Re", "Re", "Re", "Re", "Re", "Re", "Re", "Re", "Re"], "positions_angstrom": [[-1.14, 0.905, 5.537], [-11.19, 2.089, 6.309], [-5.427, 0.148, 6.143], [-6.975, 1.186, 5.5], [-3.834, 1.357, 6.306], [-3.708, 3.948, 6.546], [-9.582, 0.937, 6.485], [-9.53, 3.463, 6.622], [-6.193, 3.498, 6.89], [-7.883, 2.297, 6.917], [-2.206, 0.11, 7.046], [-0.918, 3.475, 7.254], [-5.745, 0.954, 7.963], [-4.341, 2.63, 7.973], [-9.827, 4.919, 8.22], [-0.275, 0.998, 8.043], [-8.247, 1.211, 8.626], [-8.144, 3.771, 8.846], [-2.832, 1.285, 8.72], [-2.765, 3.809, 9.026], [-10.61, 3.28, 9.332], [-1.084, 2.549, 9.271], [-6.64, 0.007, 9.559], [-5.507, 3.253, 9.575], [-10.068, 0.707, 10.297], [-8.886, 2.474, 10.354], [-3.02, 0.08, 10.582], [-4.918, 0.819, 10.514], [-1.318, 1.266, 10.871], [-1.27, 3.837, 11.19], [-7.377, 1.202, 11.097], [-7.206, 3.734, 11.373], [-3.872, 3.705, 11.834], [-5.546, 2.445, 11.697], [-11.094, -0.029, 11.903], [-9.946, 3.269, 11.887], [-3.325, 1.177, 12.512], [-1.85, 2.595, 12.736], [-7.527, 4.924, 12.989], [-9.378, 0.704, 12.992], [-5.968, 1.099, 13.262], [-5.812, 3.625, 13.706], [-0.487, 1.247, 13.32], [-0.204, 3.785, 13.816], [-8.391, 3.457, 14.079], [-10.115, 2.435, 13.852], [-4.296, 4.914, 13.722], [-2.791, 3.62, 14.15], [-1.281, 6.23, 16.172], [-0.001, 8.83, 16.088], [-4.146, 6.283, 16.228], [-2.777, 8.759, 16.145], [-6.987, 6.254, 16.19], [-5.686, 8.731, 16.091], [-9.869, 6.102, 16.251], [-8.46, 8.749, 16.096], [-2.739, 7.107, 18.211], [-1.344, 9.616, 18.204], [-5.645, 7.142, 18.211], [-4.204, 9.606, 18.191], [-8.462, 7.123, 18.19], [-7.038, 9.619, 18.188], [0.075, 7.142, 18.179], [-9.896, 9.57, 18.214], [-1.336, 6.225, 20.396], [0.09, 8.768, 20.396], [-4.19, 6.225, 20.396], [-2.763, 8.768, 20.396], [-7.043, 6.225, 20.396], [-5.616, 8.768, 20.396], [-9.896, 6.225, 20.396], [-8.469, 8.768, 20.396], [-2.763, 7.073, 22.621], [-1.336, 9.615, 22.621], [-5.616, 7.073, 22.621], [-4.19, 9.615, 22.621], [-8.469, 7.073, 22.621], [-7.043, 9.615, 22.621], [0.09, 7.073, 22.621], [-9.896, 9.615, 22.621]]}, "run_times": ["search of a film's placings with PET-MAD (80 atoms): 91 s on 16 vCPUs (AMD EPYC).", "r²SCAN+rVV10 relaxation of a slab, 5 runs (32 to 80 atoms): 56 to 201 s each on 16 vCPUs (AMD EPYC).", "r²SCAN+rVV10 levels of a slab (80 atoms): 38 s on 16 vCPUs (AMD EPYC)."]}